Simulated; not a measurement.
{"formula": "Gd2Zr2O7", "space_group": "Fd-3m", "property": "dielectric response", "method": {"name": "r²SCAN finite displacements for the vibrations and the Born charges, by forces and Berry phases, and HSE06 perturbation theory for the electronic permittivity, at 0 K, in its magnetic order and averaged over that order's domains", "program": "dft", "known_error": "In our tests of this method on magnetic insulators in which HSE06 gave a value, most of them with a U, the electronic permittivity was typically 5% from the measured one (12 crystals, whose mean errors reached 10%), and the static one typically 7% (15, many measured at room temperature, whose mean errors reached 21%)."}, "notes": ["The indices and the reflectance, at normal incidence, hold well below the gap and above the vibrations, and the polarisability is by Clausius and Mossotti's relation.", "Tensors have x along a and y in the plane of a and b, and a Born tensor is that of the atom at its site's listed position, with a row for each direction of the field. An element's sites are numbered in the structure's order.", "The listed frequencies are harmonic, at Γ and transverse, with each degenerate set given once. Stability away from Γ wasn't calculated.", "The remaining notes are on the crystal's structure and ground state.", "The gap in r²SCAN is typically 20 to 30% too narrow, by our tests.", "r²SCAN can choose the wrong magnetic order, or give one to a crystal that really has none."], "caution": "Some of these results are doubtful; see the notes after them.", "structure": {"origin_choice": 2, "cell": {"a": 10.572}, "sites": [["Gd", "16c", 0, 0, 0], ["Zr", "16d", 0.5, 0.5, 0.5], ["O", "8a", 0.125, 0.125, 0.125], ["O", "48f", 0.4122, 0.125, 0.125]], "relaxed_in": "r²SCAN", "starting_structure": "a calculated one from the Materials Project"}, "values": {"static_permittivity": 39.2, "electronic_permittivity": 4.19, "ionic_permittivity": 35.0, "refractive_index": 2.05, "principal_refractive_indices": [2.047, 2.047, 2.047], "birefringence": 0.0, "reflectance_below_the_gap": 0.118, "electronic_polarisability_Å3_per_formula_unit": 18.2, "static_permittivity_tensor": [[39.2, 0, 0], [0, 39.2, 0], [0, 0, 39.2]], "electronic_permittivity_tensor": [[4.19, 0, 0], [0, 4.19, 0], [0, 0, 4.19]], "born_charges_e": [{"site": "Gd", "mean": 4.04, "tensor": [[4.04, 0.06, 0.06], [0.06, 4.04, 0.06], [0.06, 0.06, 4.04]]}, {"site": "Zr", "mean": 5.62, "tensor": [[5.62, -0.4, -0.4], [-0.4, 5.62, -0.4], [-0.4, -0.4, 5.62]]}, {"site": "O1", "mean": -2.72}, {"site": "O2", "mean": -2.77, "tensor": [[-2.49, 0, 0], [0, -2.91, -0.96], [0, -0.96, -2.91]]}], "infrared_active_frequencies_cm-1": [83, 112, 184, 197, 321, 384, 511], "permittivity_that_each_adds": [9.27, 7.28, 10.3, 0.02, 6.39, 0.93, 0.74], "other_optical_frequencies_cm-1": [39, 75, 116, 131, 216, 238, 296, 297, 303, 325, 359, 395, 399, 496, 521, 577, 588, 769], "highest_polar_longitudinal_frequency_cm-1": 691}, "measured": ["Measured: static permittivity 33 (pyrochlore)."], "ground_state": {"method": "r²SCAN", "program": "dft", "energy_above_hull_meV_per_atom": 19, "magnetic_order": "antiferromagnetic"}, "notes_on_the_results": {"notes": ["Perturbation theory here doesn't take r²SCAN with spin, so the electronic permittivity is HSE06's, on the same structure. The field's k-mesh was a little too coarse. So HSE06's response is corrected by half of the change that PBEsol shows from that mesh to a converged one, since HSE06's electronic permittivity changed by about that share in our tests. Uncorrected, the mean electronic permittivity is 4.12.", "Of the 35.0 that the ions add to the mean permittivity, 10.3 comes from the vibration at 184 cm⁻¹ (kinetic energy 47% Zr, 39% O and 14% Gd), 9.27 from that at 83 cm⁻¹ (45% Gd, 37% Zr and 18% O) and 7.28 from that at 112 cm⁻¹ (76% Gd, 12% Zr and 11% O). The polar vibrations' mean frequency, weighted by what each adds and taken over inverse squares, is 123 cm⁻¹.", "The lowest optical vibration's kinetic energy is 99% Gd, and the highest one's 100% O.", "The structure's symmetry forbids piezoelectricity.", "For comparison, the crystal was relaxed again and calculated wholly in PBEsol. Its volume there is 1.9% smaller. That gives a mean electronic permittivity of 5.02 and a static one of 42.3, with the lowest vibration at 38 cm⁻¹. That relaxation, and any run in PBEsol with phonons or Berry phases, count in this record's times, but not in its values.", "The remaining notes are on the crystal's structure and ground state.", "Learned potentials relaxed some other structures of this formula and put them higher, and DFT didn't calculate them, so one may still be lower."]}, "run_times": {"this_property": ["r²SCAN finite-difference Γ-point phonons with their ground state (22 atoms, 3×3×3 k-mesh, spin-polarised): 39 s on one H100 GPU.", "r²SCAN single point with Berry-phase polarisation, 11 runs (22 atoms, 3×3×3 k-mesh, spin-polarised): 51 s to 6.4 min each on 4 vCPUs, summing to 30 min.", "r²SCAN single point with Berry-phase polarisation, 2 runs (22 atoms, 3×3×3 k-mesh, spin-polarised): 44 to 55 s each on 16 vCPUs (AMD EPYC).", "HSE06 single point (22 atoms, 2×2×2 k-mesh, spin-polarised): 22 s on 16 vCPUs (AMD EPYC).", "HSE06 DFPT permittivity and Born charges with their ground state (22 atoms, 2×2×2 k-mesh, spin-polarised): 15 min on 16 vCPUs (AMD EPYC).", "PBEsol single point, 3 runs (22 atoms, spin-polarised): from 12 s (3×3×3 k-mesh) to 40 s (5×5×5 k-mesh) on 4 vCPUs (Intel Xeon), summing to 87 s.", "PBEsol single point with band energies (22 atoms, 5×5×5 k-mesh, bands at 52 k-points, spin-polarised): 20 s on 16 vCPUs (Intel Xeon 6975P-C).", "PBEsol single point with band energies, 3 runs (22 atoms, 5×5×5 k-mesh, spin-polarised): from 43 s (bands at 4 k-points) to 68 s (bands at 8 k-points) on 4 vCPUs, summing to 2.7 min.", "PBEsol DFPT permittivity and Born charges with their ground state (22 atoms, 2×2×2 k-mesh, spin-polarised): 3.0 min on 4 vCPUs (Intel Xeon 6975P-C).", "PBEsol DFPT permittivity and Born charges with their ground state (22 atoms, 4×4×4 k-mesh, spin-polarised): 3.9 min on 16 vCPUs (Intel Xeon).", "PBEsol relaxation (22 atoms, 3×3×3 k-mesh, spin-polarised, 6 steps): 39 s on 4 vCPUs (Intel Xeon Platinum 8259CL).", "PBEsol DFPT Γ-point phonons, permittivity and Born charges with their ground state (22 atoms, 4×4×4 k-mesh, 4×4×4 k-mesh for the field's response in a reduced basis, spin-polarised): 23 min on 16 vCPUs (Intel Xeon).", "Together these used 14 vCPU-hours and 39 s of an H100."]}}